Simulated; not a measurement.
{"formula": "Cs3Nd2HoTe6", "space_group": "C2/m", "property": "band gap", "method": {"name": "HSE06, without phonons or spin–orbit coupling, but for the values that name the coupling", "program": "our DFT code", "known_error": "In our tests on six semiconductors with 4f electrons in the core, HSE06's gap was narrower than the measured one, mostly an edge of absorption, by 0.35 eV on average and by up to 0.6."}, "notes": ["HSE06's band edges were sought on its k-mesh, at points where the ground state's bands lie at or near their edges, and where its own levels pointed to a narrower gap. So a place that symmetry doesn't fix is usually taken from those bands, and is only rough.", "Real 4f levels can lie within the gap, and absorb light below it.", "Coordinates of k are in the reciprocal axes of the conventional cell.", "The remaining notes are on the crystal's structure and ground state.", "Nd and Ho are calculated as trivalent, with their 4f electrons held in the core, so those moments and levels are left out. Their PAW files are pslibrary's, regenerated with an added f projector that was set by agreement with VASP.", "The ground state's values with spin–orbit coupling are our DFT code's without it, plus the changes that VASP finds in r²SCAN, since our DFT code can't add it with our PAW files that hold 4f electrons in the core."], "caution": "The crystal's structure or ground state is in some doubt; see the notes after the results.", "structure": {"cell": {"a": 7.923, "b": 13.723, "c": 9.256, "beta": 106.59}, "sites": [["Cs", "2a", 0, 0, 0], ["Cs", "4g", 0, 0.33, 0], ["Nd", "4h", 0, 0.1663, 0.5], ["Ho", "2d", 0, 0.5, 0.5], ["Te", "4i", 0.2409, 0, 0.6959], ["Te", "8j", 0.227, 0.3377, 0.6943]], "relaxed_in": "r²SCAN+rVV10", "starting_structure": "a calculated one from the Alexandria database"}, "values": {"band_gap_eV": 1.88, "gap_type": "indirect", "valence_top_at": "Γ", "conduction_bottom_at": "zone-boundary point k = (0, 1, 0)", "least_direct_gap_eV": 2.45, "least_direct_gap_at": "near k = (0.51, 0.33, −0.45)", "band_gap_with_spin_orbit_eV": 1.59, "least_direct_gap_with_spin_orbit_eV": 2.33}, "ground_state": {"method": "r²SCAN+rVV10", "program": "our DFT code", "energy_above_hull_meV_per_atom": 3, "band_gap_eV": 1.5, "band_gap_with_spin_orbit_eV": 1.21, "magnetic_order_without_4f_moments": "none"}, "notes_on_the_results": {"notes": ["The gap with spin–orbit coupling is HSE06's, less the 0.29 eV that the coupling takes from the gap in VASP's r²SCAN on this structure. That is only an estimate, and may be too wide, since VASP's band edges weren't searched for. The least direct gap with it is estimated in the same way. The coupling can't be added in our DFT code, since our PAW files with 4f electrons in the core are only scalar-relativistic.", "The remaining notes are on the crystal's structure and ground state.", "The ground state's band edges weren't searched for again with spin–orbit coupling, so its gap with that may be too wide."]}, "run_times": {"this_property": ["Our DFT code, HSE06 single point with band energies (12 atoms, 3×3×3 k-mesh, bands at 8 k-points): 7.9 min on 16 vCPUs (Intel Xeon)."]}}